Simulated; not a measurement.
{"formula": "FeWO4", "space_group": "P2/c", "property": "relaxed structure and ground state", "method": {"name": "B3LYP", "program": "dft", "in_general": "The crystal is relaxed with density functional theory in a plane-wave PAW code, using B3LYP, a hybrid functional that was fitted to molecules, with a fifth of exact exchange, with spin. DFT starts from a learned potential's guess (PET-MAD or PET-OMat) where that lies near the starting structure, and from the starting structure too where the guess goes far. A few collinear magnetic orders are tried wherever a moment survives, and the relaxation keeps the starting symmetry unless such an order lowers it. All this is at 0 K, for perfectly ordered crystals, without zero-point energy, spin–orbit coupling, a Hubbard U or long-range dispersion forces. Here r²SCAN relaxes each crystal first and searches its magnetic orders. B3LYP then relaxes it again on a coarser k-mesh, and its energy is corrected to the usual mesh by the change that r²SCAN shows between the two. In HSE06, where we tested it, that leaves an error of about 2 meV per atom in an insulator, and up to 20 in a metal. Where both functionals give a crystal no moments and a gap of over 0.15 eV, and r²SCAN shows that the coarser mesh displaces its structure, that is corrected in the same way."}, "structure": {"cell": {"a": 4.787, "b": 5.784, "c": 5.028, "beta": 89.73}, "sites": [["Fe", "2e", 0, 0.1707, 0.25], ["W", "2f", 0.5, 0.6792, 0.25], ["O", "4g", 0.2474, 0.1282, 0.6084], ["O", "4g", 0.2885, 0.3912, 0.0655]], "relaxed_in": "B3LYP", "starting_structure": "a measured one from the Crystallography Open Database", "before_relaxation": {"space_group": "P2/c", "cell": {"a": 4.73, "b": 5.703, "c": 4.952, "beta": 90}, "sites": [["Fe", "2e", 0, 0.1744, 0.25], ["W", "2f", 0.5, 0.6799, 0.25], ["O", "4g", 0.2462, 0.1256, 0.6096], ["O", "4g", 0.2841, 0.395, 0.066]]}}, "values": {"volume_Å3_per_atom": 11.6, "density_g_per_cm3": 7.24, "formation_energy_eV_per_atom": -2.157, "band_gap_eV": 2.74, "least_direct_gap_eV": 2.77, "magnetic_order": "antiferromagnetic", "net_spin_moment_μB_per_formula_unit": 0.0, "largest_atomic_spin_moment_μB": 3.4}, "measured": ["Measured at an unlisted temperature: a = 4.730 Å, b = 5.703 Å, c = 4.952 Å and β = 90.00° (Zeitschrift für Kristallographie 124, 192, 1967; COD 9008124). The relaxed volume is 4.2% larger. In the measured cell, the relaxed fractional coordinates put every atom within 0.03 Å of its measured place."], "notes_on_the_results": {"notes": ["Relaxed FeWO₄: space group P2/c, 12 atoms in the primitive cell, 11.60 Å³ per atom, 7.24 g/cm³", "Neighbours: Fe has 6 O (2 at 2.09, 2 at 2.18 and 2 at 2.21 Å) [FeO₆ octahedron, angles 77 to 105°]. W has 6 O (2 at 1.79, 2 at 1.92 and 2 at 2.16 Å) [WO₆ octahedron, uneven bonds, angles 74 to 103°]. O1 has 1 W at 1.79 Å and 2 Fe at 2.18 and 2.21 Å. O2 has 2 W at 1.92 and 2.16 Å and 1 Fe at 2.09 Å. The shortest Fe–Fe distance is 3.20 Å, W–W 3.26 Å and Fe–W 3.57 Å.", "Formation energy: −2.157 eV per atom, from ferromagnetic bcc Fe (space group Im-3m), bcc W (space group Im-3m) and O₂ molecules.", "Magnetism: antiferromagnetic, with no net moment. Spins are opposed in half of the Fe–Fe pairs at 3.20 Å and in half at 4.56 Å. The spins form (101) layers 1.7 Å apart, two up and two down. The moments within atomic spheres, whose radii are about 0.4 of each atom's shortest bond and so grow with it, are Fe ±3.40, O2 ±0.03 μB. r²SCAN searched the magnetic orders from 13 collinear starts, and its best with opposed spins was then relaxed in B3LYP, as were parallel spins. In B3LYP it lies 8.2 meV per Fe below them. In r²SCAN itself, the best order with opposed spins lies 14.1 meV per Fe below parallel spins. The parallel state has little or no gap there.", "This order strains the crystal by up to 3.0% and shifts atoms by up to 0.06 Å, which is averaged out in the structure above. Before that averaging, Fe has 6 O at 2.03 to 2.31 Å.", "r²SCAN had relaxed the crystal to 11.02 Å³ per atom.", "Band gap (B3LYP): 2.74 eV, indirect. The least direct gap is 2.77 eV. That is in the zone of the magnetic cell, which is twice as large as the crystal's primitive cell and folds its bands. On this structure r²SCAN's gap is 0.74 eV, and its least direct gap is 0.76 eV."]}, "run_times": {"this_calculation": ["r²SCAN single point, 8 runs (12 atoms): from 12 s (150 k-points, light settings) to 65 s (150 k-points, spin-polarised, light settings) on 4 vCPUs (Intel Xeon), summing to 5.9 min.", "r²SCAN single point, 20 runs (spin-polarised): from 8 s (24 atoms, 72 k-points, light settings) to 83 s (24 atoms, 160 k-points) on 16 vCPUs, summing to 8.2 min.", "r²SCAN relaxation, 8 runs (spin-polarised): from 44 s (24 atoms, 144 k-points, 2 steps) to 6.9 min (24 atoms, 160 k-points, 12 steps) on 16 vCPUs (AMD EPYC), summing to 29 min.", "B3LYP single point, 5 runs (24 atoms, spin-polarised): from 8.0 min to 26 min (both of those: 32 k-points) on 16 vCPUs, summing to 74 min.", "PBEsol+U single point, 4 runs (24 atoms, 12 k-points, spin-polarised): 23 to 49 s each on 4 vCPUs (Intel Xeon), summing to 2.2 min.", "PBEsol+U search for the lowest filling of the orbitals, 2 runs (24 atoms, 12 k-points, spin-polarised, light settings): 2.4 to 7.2 min each on 4 vCPUs (Intel Xeon).", "B3LYP relaxation, 2 runs (24 atoms, 32 k-points, spin-polarised): 1.9 h (12 steps) and 2.2 h (13 steps) on 16 vCPUs (AMD EPYC).", "r²SCAN single point with band energies, 3 runs (24 atoms, 160 k-points, spin-polarised): from 44 s (bands at 46 k-points) to 70 s (bands at 261 k-points) on 16 vCPUs, summing to 3.0 min.", "B3LYP single point with band energies (24 atoms, 30 k-points, bands at 7 k-points, spin-polarised): 17 min on 16 vCPUs (Intel Xeon).", "Together these used 101 vCPU-hours."]}}